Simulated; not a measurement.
{"formula": "AcRhPO", "space_group": "P4/nmm", "property": "relaxed structure and formation energy", "method": {"name": "r²SCAN", "program": "dft", "known_error": "On compounds other than oxides and halides in our tests, it missed measured formation enthalpies by 0.06 eV per atom and volumes by 1.6% on average."}, "notes": ["A learned potential took the relaxation's first steps, and DFT finished it. No distortion of lower symmetry was looked for, except any that an order of spins or orbitals brings, so the crystal may be unstable against one.", "The values with spin–orbit coupling rest on a further run, with no atom moved and the spins started along c. All the others leave it out.", "The hull is built from a list of measured and predicted phases of these elements, in the same method. Most of those were relaxed by a learned potential and then loosely by DFT, which in a few left the potential's cell as it was.", "In our tests the cohesive energies of 22 transition metals missed by 0.4 eV per atom on average, and a compound carries its elements' errors in proportion.", "The states at the Fermi level are averaged over about 0.1 eV.", "The formation energy is relative to fcc Ac, fcc Rh, black P (measured enthalpies usually start from red P or else from white P, which lies higher) and O₂ molecules.", "Our list of phases has no other structure of this formula, so none was compared.", "Actinium has no stable isotope, so this crystal is radioactive.", "The magnetic orders were compared without spin–orbit coupling, which is strong on Rh, and can change which is lowest."], "caution": "Some of these results are doubtful; see the notes after them.", "structure": {"origin_choice": 2, "cell": {"a": 4.117, "c": 8.837}, "sites": [["Ac", "2c", 0.25, 0.25, 0.3503], ["Rh", "2a", 0.75, 0.25, 0], ["P", "2c", 0.25, 0.25, 0.8688], ["O", "2b", 0.75, 0.25, 0.5]], "relaxed_in": "r²SCAN", "before_relaxation": {"source": "a calculated one from the Alexandria database", "space_group": "P4/nmm", "origin_choice": 2, "cell": {"a": 4.153, "c": 8.791}, "sites": [["Ac", "2c", 0.25, 0.25, 0.3506], ["Rh", "2a", 0.75, 0.25, 0], ["P", "2c", 0.25, 0.25, 0.8673], ["O", "2b", 0.75, 0.25, 0.5]]}}, "values": {"formation_energy_eV_per_atom": -2.22, "energy_above_hull_meV_per_atom": 0, "cohesive_energy_eV_per_atom": 6.02, "band_gap_eV": 0.0, "states_at_fermi_level_per_eV_per_atom": 0.29, "unenhanced_sommerfeld_coefficient_mJ_per_K2_per_mol_of_atoms": 0.69, "density_g_per_cm3": 8.36, "volume_Å3_per_atom": 18.72, "magnetic_order": "ferromagnetic", "kind_of_order_is_decided_in_this_method": false, "net_moment_μB_per_formula_unit": 0.42, "formation_energy_with_spin_orbit_eV_per_atom": -2.218, "band_gap_with_spin_orbit_eV": 0.0, "states_at_fermi_level_with_spin_orbit_per_eV_per_atom": 0.3, "dimensions_of_bonding": 3, "is_polar": false, "nearest_neighbours_Å": {"Rh–P": 2.36, "Ac–O": 2.45}, "neighbours": {"Ac": "4 O at 2.45 Å and 4 P at 3.50 Å", "Rh": "4 P at 2.36 Å and 4 Rh at 2.91 Å [RhP₄ tetrahedron, angles 104 to 121°]", "P": "4 Rh at 2.36 Å and 4 Ac at 3.50 Å", "O": "4 Ac at 2.45 Å"}, "shortest_distances_of_other_pairs_Å": {"Ac–Rh": 3.72, "Ac–Ac": 3.93}, "lowest_mixture_of_other_formulas": [{"formula": "Ac2Rh7P6", "space_group": "P-42_1m", "share_of_atoms": 0.536, "formation_energy_eV_per_atom": -1.096, "structure_is_by_analogy": true}, {"formula": "Ac2O3", "space_group": "P-3m1", "share_of_atoms": 0.357, "formation_energy_eV_per_atom": -3.6, "structure_is_from": "the Materials Project"}, {"formula": "AcP", "space_group": "Fm-3m", "share_of_atoms": 0.054, "formation_energy_eV_per_atom": -1.75, "structure_is_by_analogy": true}, {"formula": "AcPO4", "space_group": "P2_1/c", "share_of_atoms": 0.054, "formation_energy_eV_per_atom": -3.333, "structure_is_by_analogy": true}], "energy_above_that_mixture_meV_per_atom": -75}, "notes_on_the_results": {"notes": ["Another state ties with parallel spins, which are shown by convention.", "Through its 4 P and 4 O, Ac shares faces with 4 Ac, edges with 4 Ac and 4 Rh, and corners with 4 Ac and 8 Rh. Through its 4 P, Rh shares edges with 4 Ac and 4 Rh, and corners with 8 Ac and 4 Rh (Rh–P–Rh 121°).", "The relaxed crystal is itself among the listed phases, one from OQMD.", "The magnetic order is undecided, since the lowest states are too close to rank with confidence. DFT often gives a metal weak moments that the real one lacks, so this one's may not be real."]}, "run_times": {"relaxation_and_ground_state": ["The learned potential PET-MAD, first guess at the structure, which DFT may not use (8 atoms): 14 s on 4 vCPUs (AMD EPYC).", "r²SCAN single point, 9 runs: from 9 s (8 atoms, 216 k-points, light settings) to 4.0 min (16 atoms, 100 k-points, spin-polarised, light settings) on 4 vCPUs (Intel Xeon), summing to 12 min.", "r²SCAN single point, 6 runs (spin-polarised): from 26 s (16 atoms, 100 k-points, light settings) to 75 s (32 atoms, 64 k-points, light settings) on 16 vCPUs (Intel Xeon), summing to 4.9 min.", "r²SCAN relaxation, 3 runs (spin-polarised, 7 steps): from 88 s (8 atoms, 256 k-points) to 3.3 min (16 atoms, 288 k-points) on 16 vCPUs (Intel Xeon), summing to 6.6 min.", "r²SCAN single point with band energies (8 atoms, 576 k-points, bands at 148 k-points, spin-polarised): 38 s on 16 vCPUs (Intel Xeon).", "r²SCAN single point with density of states (8 atoms, 128 k-points, 1,024-point k-mesh for the density of states, spin-polarised): 18 s on 16 vCPUs (Intel Xeon).", "r²SCAN+SOC single point with density of states (8 atoms, 128 k-points, 1,024-point k-mesh for the density of states): 2.4 min on 16 vCPUs (Intel Xeon).", "Together these used 4.8 vCPU-hours."]}}